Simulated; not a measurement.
{"formula": "Tl5Te3", "space_group": "I4/mcm", "property": "optical response and colour of a metal", "method": {"name": "r²SCAN+rVV10", "program": "dft", "known_error": "In our tests on 21 metals, its reflectance near 633 nm missed the measured one by 4 percentage points in the median, but by 19 to 28 in copper, TiN and AuAl₂, and in an earlier test by 38 in VN."}, "notes": ["The spectrum is that of independent particles, without local fields or spin–orbit coupling. The free electrons' damping isn't calculated, but taken as 0.1 eV. The transitions between bands are smeared by 0.1 eV, and their lifetimes, which would smooth peaks and dips, are left out.", "A reflectance is a flat surface's at normal incidence, and the colour is that of its mirror reflection in daylight. They and ε are means over polarisations. The film is free-standing and has that mean ε, and the sunlight is AM1.5G. The sphere is far smaller than the wavelength, and a value for a range is a mean over photon energy.", "The lowest plasmon is taken as the first energy at which ε₁ rises through zero with an ε₂ under 2, or under 5 if that zero is sharp. The strongest peak of energy loss can lie far higher. Over 8 eV ε₁ often grazes zero, so the plasmon can be many eV wide, and another zero could have counted. Its energy hasn't been tested against measurement."], "structure": {"cell": {"a": 8.961, "c": 12.635}, "sites": [["Tl", "4c", 0, 0, 0], ["Tl", "16l", 0.1477, 0.6477, 0.159], ["Te", "4a", 0, 0, 0.25], ["Te", "8h", 0.3414, 0.8414, 0]], "relaxed_in": "r²SCAN+rVV10", "starting_structure": "a measured one from the Crystallography Open Database"}, "values": {"unscreened_plasma_energy_of_free_electrons_eV": 2.46, "least_unscreened_plasma_energy_over_polarisations_eV": 1.92, "polarisation_of_plasmon_and_onset": "along c", "lowest_plasmon_eV": 11.67, "interband_onset_eV": null, "reflectance_percent": {"450 nm": 55, "550 nm": 52, "633 nm": 47, "650 nm": 46}, "permittivity_at_633_nm": {"ε1": 21, "ε2": 15}, "interband_ε2": {"0.5 eV": 12, "0.75 eV": 9.1, "1 eV": 11, "1.25 eV": 13, "1.5 eV": 8.3, "2 eV": 17, "3 eV": 23, "5 eV": 6.4}, "colour_CIELAB": {"L*": 77, "a*": -2, "b*": -3, "C*": 4}, "sunlight_absorbed_by_an_opaque_piece_percent": 54, "daylight_through_a_10_nm_film_percent": 17, "width_of_hyperbolic_range_eV": 0.0, "absorption_of_a_small_sphere_in_water_um2_per_um3": {"400 to 700 nm": 8.2, "700 to 1350 nm": 3.5}, "mean_interband_ε2_from_800_to_2500_nm": 11}, "ground_state": {"method": "r²SCAN+rVV10", "program": "dft", "energy_above_hull_meV_per_atom": 0, "magnetic_order": "none"}, "notes_on_the_results": {"notes": ["The free electrons' plasma energy is 2.46 eV (1.9 across c and 3.3 along c). The plasmon is given for light polarised along c, where the crystal conducts best. That polarisation's ε₁ first rises through zero at 0.61 eV, but with an ε₂ of 12 that is too damped to count as a plasmon. The lowest zero that is sharp, or has little loss, is the plasmon at 11.67 eV.", "Up to 8 eV, the mean ε₂ of the transitions between bands has local peaks of 13 at 0.6 eV, 13 at 1.2 eV and 26 at 2.4 eV. For light polarised along c, the ε₂ of the transitions between bands is already over 1 at 0.3 eV, the lowest energy that is looked at, so no onset is given. A clear window, in which it stays under 1 just above the plasmon, is looked for only where the plasmon lies under 5 eV.", "At 633 nm, depending on the polarisation, it reflects 49% across c and 44% along c, a contrast of 5 points.", "Between 0.5 and 5 eV, a small sphere of it in water absorbs with its most prominent peak at 1.44 eV, where its cross-section for each volume is 4.6 μm² per μm³ and ε is 4.5 + 14i for the polarisation that absorbs most. By 5 eV that cross-section has risen further, to 77. The sphere's plasmon needs ε₁ near −3.5 and a small ε₂.", "From 0.34 eV to 0.61 eV, ε₁ is negative for one polarisation and positive for another. But to count as hyperbolic it has to be larger in size than ε₂ in both, and no such range is 0.05 eV wide. Within that stretch it comes nearest at 0.44 eV, where ε is 11 + 17i across c and −28 + 16i along c."]}, "run_times": {"this_property": ["r²SCAN+rVV10 single point with independent-particle optics (16 atoms, 5×5×5 k-mesh, 136 empty bands, k·p interpolation between the k-points): 41 min on 16 vCPUs (AMD EPYC)."]}}